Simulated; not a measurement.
{"formula": "Zr6NbAu5", "space_group": "Cmmm", "property": "orbital make-up of the electronic states", "method": {"name": "r²SCAN, with Löwdin's projections of the states", "program": "our DFT code", "known_error": "In our tests on 61 crystals, our DFT code and VASP agreed within 0.05 eV on a centre and 1 point on a share nine times in ten, but another choice of orbitals often changes a share by 10 to 60% of itself, and typically moves a centre by 0.1 eV, or by 0.3 for an early metal's d and 0.7 for a metal's p."}, "notes": ["Our DFT code projects the states on free atoms' orbitals, made orthogonal by Löwdin's method, and our own script averages over energy, so counts and shares are approximate.", "A shell's centre is the mean energy of the middle 80% of its filled states, over all its element's atoms, and its marks are the means around their 10% and 90% points. Its count includes its share of the bonds, so a formally empty shell has one too.", "Energies are from the Fermi level, and states are counted down to −12 eV, or −17 for Zr 4d and Nb 4d. A shell may have gaps between its marks, so its centre is a mean and needn't be a level. Weight in a distant band can pull a mark far out, and the centre too.", "Densities of states are of both spins, and are converged to about 5%, except beside narrow peaks and in dips. Those at the Fermi level are averaged over about 0.1 eV, so beside a steep edge they take in its tail.", "The rest of the states lies in shells that aren't named, such as most elements' outer s, or in no orbital, as between the atoms. Most metals' empty p shells aren't projected on, so their neighbours' counts and shares take in part of that weight.", "These states are calculated without spin–orbit coupling, which would split Au 5d."], "structure": {"cell": {"a": 4.946, "b": 14.782, "c": 6.536}, "sites": [["Zr", "4k", 0, 0, 0.2533], ["Zr", "8n", 0, 0.3334, 0.2445], ["Nb", "2b", 0.5, 0, 0], ["Au", "2c", 0.5, 0, 0.5], ["Au", "4i", 0, 0.1552, 0], ["Au", "4j", 0, 0.1682, 0.5]], "relaxed_in": "r²SCAN", "starting_structure": "a calculated one from the Alexandria database"}, "values": {"filled_shells": {"Zr 4d": {"electrons_per_atom": 3.1, "centre_eV": -2.14, "lower_mark_eV": -5.8, "upper_mark_eV": -0.3}, "Nb 4d": {"electrons_per_atom": 4.6, "centre_eV": -1.24, "lower_mark_eV": -3.8, "upper_mark_eV": -0.4}, "Au 5d": {"electrons_per_atom": 9.5, "centre_eV": -5.33, "lower_mark_eV": -6.1, "upper_mark_eV": -4.1}}, "states_at_the_fermi_level_per_eV_per_atom": 0.93, "mean_states_per_eV_per_atom_in_ranges_from_the_fermi_level": {"−1.5 to 0 eV": 0.92, "−0.3 to 0 eV": 0.9, "0 to 0.3 eV": 1.14, "0 to 1.5 eV": 0.87}, "shares_at_the_fermi_level_percent": {"Zr 4d": 67, "Au 5d": 7, "Nb 4d": 7, "the rest": 19}, "states_at_the_fermi_level_per_eV_per_atom_of_its_element": {"Zr 4d": 1.25, "Nb 4d": 0.75, "Au 5d": 0.16}}, "ground_state": {"method": "r²SCAN", "program": "our DFT code", "energy_above_hull_meV_per_atom": 80, "magnetic_order": "none"}, "notes_on_the_results": {"notes": ["Within 1.5 eV of the Fermi level the density of states, per eV and atom and averaged over about 0.1 eV, is highest (1.34) at +0.35 eV. It stays above half of that from −1.63 to +0.58 eV, which reaches beyond those 1.5 eV. Within 1.5 eV of the Fermi level it is lowest (0.63) at +0.65 eV."]}, "run_times": {"this_property": ["Our DFT code, r²SCAN single point with density of states (12 atoms, 384 k-points, 1,960-point k-mesh for the density of states): 2.1 min on 16 vCPUs (Intel Xeon)."]}}